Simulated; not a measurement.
{"formula": "Tl2Cu2SnS4", "space_group": "Ibam", "property": "effective masses", "method": {"name": "r²SCAN without spin–orbit coupling or phonons, as the bare bands' conductivity masses, averaged over each edge's carriers at 300 K", "program": "The DFT code and BoltzTraP2 26.3.1"}, "notes": ["A carrier's mass is the harmonic mean over directions.", "The distance to the next band is the least at one k-point, among the states within 0.1 eV of the edge.", "Spin–orbit coupling on its heavy atoms can change the masses markedly.", "Coordinates of k are in the reciprocal axes of the conventional cell.", "The remaining notes are on the crystal's structure and ground state.", "r²SCAN puts Cu's and Ag's filled d levels too high, so such a compound's gap is typically 0.6 to 1.1 eV too narrow, and can close.", "With spin–orbit coupling a gap in r²SCAN is usually too narrow, so it needn't be nearer the real one than the gap without."], "caution": "Some of these results are doubtful; see the notes after them.", "structure": {"cell": {"a": 5.29, "b": 11.503, "c": 13.614}, "sites": [["Tl", "8j", 0.2364, 0.3789, 0], ["Cu", "8g", 0, 0.2748, 0.25], ["Sn", "4a", 0, 0, 0.25], ["S", "16k", 0.2328, 0.1308, 0.1448]], "relaxed_in": "r²SCAN", "starting_structure": "a measured one from the Crystallography Open Database"}, "values": {"electron_mass_mₑ": 0.38, "electron_masses_by_direction_mₑ": {"along b": 0.26, "along c": 0.38, "along a": 0.69}, "electron_density_of_states_mass_mₑ": 0.39, "effective_density_of_conduction_states_at_300_K_per_cm3": 6.2e+18, "conduction_bottom_at": "Γ", "distance_to_the_next_conduction_band_eV": 1.2, "hole_mass_mₑ": 0.81, "hole_masses_by_direction_mₑ": {"along a": 0.47, "along c": 0.8, "along b": 3.0}, "hole_density_of_states_mass_mₑ": 1.6, "effective_density_of_valence_states_at_300_K_per_cm3": 5e+19, "valence_top_at": "near k = (0.35, 0, 0)", "distance_to_the_next_valence_band_eV": 0.13}, "ground_state": {"method": "r²SCAN", "program": "dft", "energy_above_hull_meV_per_atom": 35, "magnetic_order": "none"}, "notes_on_the_results": {"notes": ["The gap of these bands, 0.43 eV, is well under HSE06's with spin–orbit coupling, 0.91, so a light band's mass is probably too light."], "on_the_method": {"known_error": "These bands' gap is far from HSE06's, which our tests don't cover, and a light band's mass can then be off by a factor of two or more."}}, "run_times": {"this_property": ["r²SCAN single point with band energies, 6 runs (18 atoms, 72 k-points): from 19 s (bands at 30 k-points) to 51 s (bands at 251 k-points) on 16 vCPUs, summing to 3.4 min.", "BoltzTraP2, band interpolation and Boltzmann transport (18 atoms, 5 bands, 511 irreducible k-points): 14 s on 4 vCPUs (AMD EPYC).", "Together these used 55 vCPU-minutes."]}}